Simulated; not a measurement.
{"formula": "Pd3P2S8", "space_group": "P-3m1", "property": "relaxed structure and ground state", "method": {"name": "optB88-vdW", "program": "VASP 6.6.1", "in_general": "The crystal is relaxed with density functional theory in VASP, a plane-wave PAW code, using optB88-vdW, a nonlocal van der Waals functional, with spin. DFT starts from a learned potential's guess (PET-MAD or PET-OMat) where that lies near the starting structure, and from the starting structure too where the guess goes far. A few collinear magnetic orders are tried wherever a moment survives, and the relaxation keeps the starting symmetry unless such an order lowers it. All this is at 0 K, for perfectly ordered crystals, without zero-point energy, spin–orbit coupling or a Hubbard U. VASP gives the energies, forces and stresses, and our own optimiser moves the atoms and the cell, with the stress corrected for the finite cutoff."}, "values": {"volume_Å3_per_atom": 23.42, "density_g_per_cm3": 3.48, "formation_energy_eV_per_atom": -0.321, "band_gap_eV": 1.41, "least_direct_gap_eV": 1.55, "magnetic_order": "none"}, "structure": {"cell": {"a": 6.92, "c": 7.342}, "sites": [["Pd", "3e", 0.5, 0, 0], ["P", "2d", "1/3", "2/3", 0.3347], ["S", "2d", "1/3", "2/3", 0.5972], ["S", "6i", 0.1788, 0.8212, 0.187]], "relaxed_in": "optB88-vdW", "starting_structure": "a measured one from the Crystallography Open Database", "before_relaxation": {"space_group": "P-3m1", "cell": {"a": 6.836, "c": 7.239}, "sites": [["Pd", "3e", 0.5, 0, 0], ["P", "2d", "1/3", "2/3", 0.3], ["S", "2d", "1/3", "2/3", 0.58], ["S", "6i", 0.174, 0.826, 0.177]]}}, "measured": ["Measured at an unlisted temperature: a = 6.836 Å and c = 7.239 Å (Bither et al., Journal of Solid State Chemistry 3, 300, 1971; COD 1527147). The relaxed volume is 3.9% larger. In the measured cell, the relaxed fractional coordinates put every atom within 0.26 Å of its measured place."], "notes_on_the_results": {"notes": ["Relaxed Pd₃P₂S₈: space group P-3m1, 13 atoms in the primitive cell, 23.42 Å³ per atom, 3.48 g/cm³", "Neighbours: Pd has 4 S at 2.37 Å [PdS₄ square, angles 85 to 95°]. P has 4 S (1 at 1.93 and 3 at 2.15 Å). S1 has 1 P at 1.93 Å. S2 has 1 P at 2.15 Å and 2 Pd at 2.37 Å. The shortest Pd–Pd distance is 3.46 Å.", "The strongest bonds, judged by their lengths, form layers, and the shortest contact between those is Pd–S at 3.57 Å.", "DFT ends in this structure both from the starting structure and from a learned potential's guess.", "Formation energy: −0.321 eV per atom, from fcc Pd (space group Fm-3m, ferromagnetic in optB88-vdW, unlike the real metal), black P (space group Cmce; measured enthalpies start from red P or else from white P, which lies higher) and orthorhombic S₈ (space group Fddd).", "Magnetism: no moments survive from a start with parallel spins.", "Band gap (optB88-vdW): 1.41 eV, indirect, from A to K. The least direct gap is 1.55 eV, at K."]}, "run_times": {"this_calculation": ["VASP, optB88-vdW single point, 2 runs (13 atoms, 18 k-points, spin-polarised, light settings): 60 to 62 s each on 16 vCPUs (Intel Xeon).", "The learned potential PET-OMat, finite-difference Hessian to precondition DFT's relaxation, 3 runs (13 atoms): 8 to 10 s each on 4 vCPUs (AMD EPYC), summing to 27 s.", "VASP, optB88-vdW relaxation, 3 runs (13 atoms): from 2.5 min (100 k-points, 3 steps) to 5.1 min (18 k-points, 7 steps) on 16 vCPUs (AMD EPYC), summing to 11 min.", "VASP, optB88-vdW single point with band energies (13 atoms, 36 k-points, bands at 59 k-points): 2.5 min on 16 vCPUs (Intel Xeon).", "Together these used 4.3 vCPU-hours."]}}